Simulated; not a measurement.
{"formula": "Mg4IrPd3", "space_group": "P4/mmm", "property": "Bader charges", "method": {"name": "r²SCAN, with Bader's analysis of the density", "program": "our DFT code", "known_error": "In our tests on over 100 crystals, our DFT code's and VASP's mean charges of an element differed by 0.01 e in the median, and by about 0.3 e at most, in perchlorates, where our DFT code's match a calculation with all the electrons."}, "notes": ["Sites are numbered by element in the order of the structure's list, and are given only where an element's atoms differ by 0.05 e or more.", "A Bader charge is not an oxidation state: in a salt it's usually smaller, and in an alloy it also counts how the atoms share the space.", "Our own script averages the atoms' charges, and gives any maximum of the density on a bond between two like atoms of a non-metal or metalloid to those atoms.", "Electrons between the atoms, as in an electride, count as an atom's unless the density has a maximum there.", "The values leave out spin–orbit coupling."], "caution": "The crystal's structure or ground state is in some doubt; see the notes after the results.", "values": {"mean_charges_e": {"Mg": 1.59, "Ir": -1.93, "Pd": -1.48}, "charges_of_unlike_sites_e": {"Pd1": -1.56, "Pd2": -1.44}, "mean_basin_volumes_Å3": {"Mg": 5.3, "Ir": 26.7, "Pd": 25.1}}, "structure": {"cell": {"a": 3.164, "c": 12.309}, "sites": [["Mg", "2g", 0, 0, 0.1189], ["Mg", "2g", 0, 0, 0.3735], ["Ir", "1c", 0.5, 0.5, 0], ["Pd", "1d", 0.5, 0.5, 0.5], ["Pd", "2h", 0.5, 0.5, 0.2493]], "relaxed_in": "r²SCAN", "starting_structure": "a calculated one from the Alexandria database"}, "ground_state": {"method": "r²SCAN", "program": "our DFT code", "energy_above_hull_meV_per_atom": 8, "magnetic_order": "none"}, "notes_on_the_results": {"notes": ["The remaining notes are on the crystal's structure and ground state.", "The crystal lies 8 meV per atom above another structure of this formula, one built by analogy with a form of Li₃Mg₄Ir, in space group P4/mmm too but with its atoms arranged differently."]}, "run_times": {"this_property": ["Our DFT code, r²SCAN single point with Bader charges (8 atoms, 726 k-points): 20 s on 4 vCPUs (AMD EPYC)."]}}